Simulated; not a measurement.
{"material": "amorphous SiO₂/largely crystalline HfO₂ with an oxide layer of 50% Ag and 50% Ge", "family": "dipole layers between amorphous silica and largely crystalline hafnia", "design": {"dopant": "Ag", "codopant": "Ge", "share": 50}, "added_cations_1e14_per_cm2": {"Ag": 3.63, "Ge": 3.63}, "method": "Learned potentials made this structure. NEP89 quenched the two films, and PET-MAD relaxed them, and then, with every mass set to 25 u, melted the middle of the stack at 5000 K, held it at 3200 K for 4.5 ps, cooled it to 1400 K in 9 ps and then to 100 K, and relaxed it. r²SCAN at 500 eV (PAW, Γ point, dipole correction) then relaxed it for up to 12 steps, towards 0.12 eV/Å. Atoms tagged 0 stayed where the potentials put them, and those tagged 2 moved as one body. The undoped stacks' and crystalline oxides' values were calculated beforehand in the DFT code, with the same PAW files. A threshold shift is the vacuum step of a blank, which is the same stack with a layer of HfO₂, less this stack's.", "check_against_measurements": "This method missed its check: for six elements, differences between mean shifts were 0.32 V off, where 0.25 was allowed and predicting no change gives 0.44. That supports a large change's direction, and not its size. The other quantities are unchecked. No measured shift was compared for Ag. No measured shift was compared for Ge.", "limits": "There is no silicon channel, gate metal or fixed charge, and the layer was put at the interface by hand. The potentials have no explicit long-range electrostatics. PET-MAD's energies favour large dipoles more than r²SCAN's do, so it probably exaggerates differences between layers. The slab's free faces can set its gap. The melt's height is fixed by an assumed volume for each oxide, which the added thickness mostly repeats.", "note": "This is one small glass. Its step scatters from glass to glass by 0.6 to 1.2 V, depending on the layer, so only the mean of many is a prediction. A state's shares are as the DFT code divides it among the atoms, and another division would give other shares.", "zero_of_the_shifts": "The blank only adds HfO₂ to HfO₂, which should shift nothing, yet its vacuum step lies 0.26 ± 0.05 V from that of the stack with no layer, for an unknown cause. So the zero of these shifts is unsure by about that much, and those from the blank were mostly more negative than the measured ones.", "threshold_shift_of_all_cells_V": {"mean": -0.768, "standard_error": 0.079, "cells": 123, "mean_from_the_stack_with_no_layer": -0.512}, "r2SCAN": {"vacuum_step_hafnia_less_silica_eV": -0.593, "slab_gap_eV": 2.702, "highest_filled_state_shares": {"O": 0.32, "Si": 0.02, "Hf": 0.01, "Ge": 0.0, "Ag": 0.65}, "lowest_empty_state_shares": {"O": 0.51, "Si": 0.04, "Hf": 0.13, "Ge": 0.08, "Ag": 0.24}, "threshold_shift_V": -0.552, "largest_force_left_eV_per_angstrom": 0.086, "dopants": {"Ag": {"effective_coordination_number": 3.21, "oxygen_bond_angstrom": 2.295, "share_of_its_oxygens_on_Si": 0.42, "share_of_its_oxygens_on_Hf": 0.75}, "Ge": {"effective_coordination_number": 4.17, "oxygen_bond_angstrom": 1.776, "share_of_its_oxygens_on_Si": 0.19, "share_of_its_oxygens_on_Hf": 0.81}}, "Si_O_Si_bridges": 44, "oxygens_on_one_Si": 8, "O_O_bonds": 0}, "structure_from_the_learned_potentials": {"cell_angstrom": [10.5, 10.5, 29.0], "elements": "O O O O O O O O O Si O O Si Si O Si Si Si O O O O O O O Si O O O O O Si O O O O O O O O O O Si Si Si O Si O O O Si O O O Si Si O O Si Si Si O Si O Si Si O O Si O Si Si O Hf O O Hf Hf Hf O O Hf Hf O O O O Hf O O O O Hf Hf Hf Hf Hf O O O O Hf Hf O O O Hf O Hf O O O Hf Hf O O Hf O O Hf O Hf O O O Hf Hf O O O O O O Hf O O O O O O O O O O Ge O O O Ag O Ge Ge O Ag O Ag O O Ge Ag O O", "tags": "011011101101010001010010001001110010000111001101111111010001000001001111211122121221111211221111112221122222122211212222221212211111221222121111111111111111111111", "positions_angstrom": [[2.528, 2.356, 7.913], [2.568, 7.932, 11.259], [8.991, 9.85, 10.77], [9.384, 2.866, 5.64], [2.772, 2.087, 12.434], [0.511, 3.412, 12.618], [10.386, 2.7, 15.646], [5.701, 1.542, 8.298], [4.318, 1.556, 10.483], [2.417, 8.531, 9.744], [9.777, 0.232, 5.909], [10.43, 6.425, 12.335], [1.121, 2.605, 8.687], [0.684, 10.394, 13.786], [4.651, 5.591, 5.37], [5.046, 5.304, 8.524], [5.757, 1.38, 6.685], [10.155, 9.33, 9.764], [10.267, 6.33, 7.725], [10.461, 9.05, 16.65], [6.161, 8.542, 8.027], [0.676, 4.146, 8.53], [3.721, 7.607, 13.677], [8.3, 8.687, 6.358], [2.06, 7.514, 8.511], [2.782, 2.344, 6.294], [5.341, 1.509, 12.89], [6.246, 7.569, 5.584], [6.214, 5.723, 7.492], [10.256, 7.736, 10.05], [1.251, 9.713, 9.781], [9.496, 6.732, 11.046], [2.756, 3.814, 5.606], [6.211, 10.37, 6.211], [6.813, 1.961, 10.733], [10.495, 1.789, 7.845], [9.468, 9.701, 8.364], [2.093, 6.323, 6.201], [4.251, 1.66, 6.072], [3.913, 9.06, 9.363], [1.154, 2.204, 10.258], [6.293, 8.78, 10.49], [6.706, 8.83, 6.53], [8.045, 3.649, 6.226], [2.905, 8.629, 12.711], [7.98, 2.073, 13.057], [3.29, 5.213, 6.189], [5.775, 6.73, 15.264], [0.55, 0.758, 12.416], [4.937, 6.628, 9.476], [3.996, 1.116, 12.025], [5.416, 3.933, 9.416], [7.118, 10.172, 12.376], [8.179, 7.532, 11.618], [1.117, 7.121, 7.239], [6.854, 1.278, 12.266], [1.428, 1.684, 5.645], [7.371, 4.934, 5.398], [9.78, 4.975, 8.492], [1.205, 2.171, 11.916], [6.162, 5.963, 5.887], [6.855, 2.518, 6.25], [9.676, 9.382, 6.793], [8.59, 4.231, 7.666], [10.389, 1.69, 6.213], [5.31, 8.227, 9.344], [3.717, 4.89, 7.719], [0.492, 8.458, 6.548], [4.157, 7.004, 15.19], [9.241, 5.418, 10.019], [5.546, 2.309, 9.709], [7.652, 9.064, 11.314], [3.499, 9.118, 23.63], [3.304, 4.335, 17.368], [10.42, 5.341, 19.953], [6.676, 0.083, 19.926], [1.75, 2.718, 23.2], [1.75, 7.967, 23.197], [8.769, 6.761, 19.454], [7.002, 6.678, 23.566], [3.445, 5.733, 19.933], [3.499, 5.303, 22.099], [5.25, 7.966, 23.198], [9.378, 6.277, 17.596], [8.644, 8.798, 18.982], [0.261, 0.392, 19.853], [6.97, 7.172, 18.109], [0.003, 0.053, 22.099], [4.955, 8.368, 18.89], [8.926, 7.282, 14.749], [10.498, 3.868, 23.623], [5.249, 9.433, 21.81], [1.914, 1.617, 19.398], [5.186, 1.422, 19.422], [3.571, 9.354, 17.811], [7.464, 6.568, 16.237], [6.909, 9.456, 18.209], [3.433, 5.578, 15.547], [0.001, 6.679, 23.566], [3.501, 1.428, 23.572], [1.75, 4.182, 21.808], [8.705, 3.167, 14.582], [10.272, 4.561, 17.008], [8.752, 9.437, 21.806], [1.752, 1.456, 21.618], [8.753, 6.708, 21.612], [8.75, 2.716, 23.193], [0.001, 9.12, 23.624], [0.114, 9.326, 18.623], [6.997, 3.867, 23.619], [5.247, 1.454, 21.612], [7.001, 1.427, 23.563], [5.352, 6.41, 19.338], [1.582, 6.513, 19.5], [5.25, 6.705, 21.614], [1.506, 9.032, 13.444], [5.248, 2.717, 23.193], [8.749, 4.185, 21.805], [8.756, 1.457, 21.61], [10.499, 5.302, 22.098], [1.752, 6.704, 21.614], [7.0, 0.05, 22.097], [8.943, 3.302, 17.914], [3.5, 3.87, 23.626], [2.943, 2.778, 16.006], [6.999, 5.302, 22.098], [3.5, 0.052, 22.103], [1.936, 0.462, 17.611], [0.345, 5.335, 15.12], [3.79, 8.233, 16.225], [4.975, 5.244, 17.795], [2.014, 8.336, 18.601], [1.753, 9.431, 21.806], [8.751, 7.969, 23.194], [7.619, 8.759, 16.222], [3.5, 6.677, 23.57], [0.0, 1.428, 23.57], [5.248, 4.183, 21.803], [3.411, 0.278, 19.864], [7.0, 9.118, 23.623], [1.1, 2.836, 17.851], [3.562, 2.797, 18.946], [5.151, 0.216, 17.719], [1.636, 5.389, 17.764], [1.434, 1.806, 16.315], [1.494, 0.661, 14.955], [8.123, 0.519, 17.589], [7.23, 2.334, 15.71], [8.998, 3.438, 11.297], [8.58, 4.773, 13.346], [7.666, 2.188, 17.434], [9.205, 8.941, 15.5], [7.087, 5.605, 20.035], [5.006, 2.152, 15.481], [3.672, 10.051, 12.324], [9.262, 2.663, 19.9], [0.051, 7.807, 19.908], [9.639, 10.014, 14.199], [9.773, 5.931, 13.895], [2.219, 4.329, 13.985], [6.358, 2.672, 18.47], [8.339, 4.75, 15.875]]}, "structure_after_r2SCAN": {"cell_angstrom": [10.5, 10.5, 29.0], "elements": "O O O O O O O O O Si O O Si Si O Si Si Si O O O O O O O Si O O O O O Si O O O O O O O O O O Si Si Si O Si O O O Si O O O Si Si O O Si Si Si O Si O Si Si O O Si O Si Si O Hf O O Hf Hf Hf O O Hf Hf O O O O Hf O O O O Hf Hf Hf Hf Hf O O O O Hf Hf O O O Hf O Hf O O O Hf Hf O O Hf O O Hf O Hf O O O Hf Hf O O O O O O Hf O O O O O O O O O O Ge O O O Ag O Ge Ge O Ag O Ag O O Ge Ag O O", "tags": "011011101101010001010010001001110010000111001101111111010001000001001111211122121221111211221111112221122222122211212222221212211111221222121111111111111111111111", "positions_angstrom": [[2.528, 2.356, 7.913], [2.423, 7.963, 11.196], [8.935, 9.87, 10.759], [9.384, 2.866, 5.64], [2.666, 2.104, 12.443], [0.568, 3.718, 12.32], [9.895, 2.848, 15.488], [5.701, 1.542, 8.298], [4.206, 1.647, 10.429], [2.37, 8.578, 9.698], [9.777, 0.232, 5.909], [10.268, 6.535, 12.363], [1.121, 2.605, 8.687], [0.377, 10.59, 13.654], [4.651, 5.591, 5.37], [5.046, 5.304, 8.524], [5.757, 1.38, 6.685], [10.123, 9.356, 9.776], [10.267, 6.33, 7.725], [9.958, 9.268, 16.497], [6.161, 8.542, 8.027], [0.676, 4.146, 8.53], [3.367, 7.755, 13.609], [8.3, 8.687, 6.358], [2.06, 7.514, 8.511], [2.782, 2.344, 6.294], [5.211, 1.486, 12.83], [6.246, 7.569, 5.584], [6.214, 5.723, 7.492], [10.232, 7.764, 10.043], [1.212, 9.763, 9.738], [9.426, 6.76, 11.001], [2.756, 3.814, 5.606], [6.211, 10.37, 6.211], [6.732, 1.923, 10.708], [10.495, 1.789, 7.845], [9.468, 9.701, 8.364], [2.093, 6.323, 6.201], [4.251, 1.66, 6.072], [3.872, 9.086, 9.316], [1.184, 2.174, 10.216], [6.201, 8.859, 10.473], [6.706, 8.83, 6.53], [8.045, 3.649, 6.226], [2.641, 8.769, 12.601], [7.796, 2.118, 13.045], [3.29, 5.213, 6.189], [5.3, 6.907, 15.188], [0.269, 1.05, 12.352], [4.917, 6.644, 9.456], [3.869, 1.162, 11.953], [5.417, 3.946, 9.408], [7.046, 10.173, 12.37], [8.065, 7.536, 11.493], [1.117, 7.121, 7.239], [6.726, 1.264, 12.242], [1.428, 1.684, 5.645], [7.371, 4.934, 5.398], [9.78, 4.975, 8.492], [1.152, 2.329, 11.851], [6.162, 5.963, 5.887], [6.855, 2.518, 6.25], [9.676, 9.382, 6.793], [8.59, 4.231, 7.666], [10.389, 1.69, 6.213], [5.267, 8.248, 9.322], [3.717, 4.89, 7.719], [0.492, 8.458, 6.548], [3.701, 7.201, 15.13], [9.227, 5.432, 9.997], [5.49, 2.32, 9.69], [7.579, 9.094, 11.278], [2.894, 9.433, 23.442], [2.729, 4.597, 17.267], [9.824, 5.643, 19.756], [6.087, 0.358, 19.726], [1.145, 3.032, 23.012], [1.145, 8.281, 23.009], [8.177, 7.084, 19.291], [6.397, 6.992, 23.378], [2.854, 6.043, 19.762], [2.894, 5.617, 21.911], [4.645, 8.28, 23.01], [8.8, 6.552, 17.447], [8.074, 9.115, 18.792], [-0.336, 0.703, 19.683], [6.396, 7.498, 17.938], [-0.602, 0.367, 21.911], [4.367, 8.67, 18.725], [8.495, 7.463, 14.557], [9.893, 4.183, 23.435], [4.644, 9.747, 21.622], [1.322, 1.926, 19.251], [4.59, 1.702, 19.246], [3.003, 9.639, 17.65], [7.014, 6.846, 16.103], [6.345, 9.753, 18.008], [2.924, 5.802, 15.446], [-0.604, 6.993, 23.378], [2.896, 1.743, 23.384], [1.146, 4.496, 21.62], [8.209, 3.363, 14.548], [9.759, 4.839, 16.931], [8.147, 9.751, 21.618], [1.147, 1.77, 21.43], [8.148, 7.022, 21.424], [8.145, 3.03, 23.005], [-0.604, 9.434, 23.436], [-0.459, 9.635, 18.458], [6.392, 4.181, 23.431], [4.642, 1.768, 21.424], [6.396, 1.741, 23.375], [4.766, 6.712, 19.163], [1.004, 6.841, 19.33], [4.645, 7.019, 21.426], [1.234, 9.269, 13.236], [4.643, 3.031, 23.005], [8.144, 4.5, 21.617], [8.15, 1.771, 21.422], [9.894, 5.616, 21.91], [1.148, 7.018, 21.426], [6.395, 0.365, 21.909], [8.384, 3.54, 17.708], [2.895, 4.184, 23.437], [2.415, 3.045, 15.899], [6.394, 5.616, 21.91], [2.895, 0.366, 21.915], [1.337, 0.754, 17.482], [-0.074, 5.528, 15.107], [3.294, 8.449, 16.118], [4.405, 5.5, 17.671], [1.445, 8.649, 18.454], [1.148, 9.745, 21.618], [8.146, 8.283, 23.006], [7.176, 9.004, 15.989], [2.895, 6.991, 23.382], [-0.605, 1.742, 23.381], [4.642, 4.498, 21.615], [2.816, 0.568, 19.685], [6.396, 9.432, 23.435], [0.575, 3.166, 17.705], [2.994, 3.084, 18.837], [4.564, 0.513, 17.528], [1.087, 5.704, 17.63], [0.93, 2.056, 16.166], [1.119, 0.837, 14.871], [7.534, 0.798, 17.377], [6.624, 2.639, 15.568], [8.938, 3.405, 11.303], [8.338, 4.854, 13.164], [7.065, 2.462, 17.287], [8.776, 9.129, 15.279], [6.499, 5.911, 19.849], [4.437, 2.464, 15.325], [3.506, 10.103, 12.176], [8.73, 3.002, 19.736], [-0.542, 8.119, 19.74], [9.338, 10.13, 13.976], [9.402, 6.076, 13.83], [1.895, 4.765, 13.749], [5.786, 2.964, 18.333], [7.867, 5.036, 15.682]]}, "run_times": ["melt and quench of 2 cells with the learned potential PET-MAD, 64 runs (162 atoms): 2,078 to 6,622 s each on 4 vCPUs (AMD EPYC, Intel Xeon).", "r²SCAN relaxation, 127 runs (162 atoms): 109 to 910 s each on 16 vCPUs (AMD EPYC, Intel Xeon).", "HSE06 single point, 3 runs (162 atoms): 580 to 706 s each on 16 vCPUs (AMD EPYC)."]}